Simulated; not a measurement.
{"formula": "PbHgMnCl6", "space_group": "P-31c", "property": "relaxed structure and formation energy", "method": {"name": "r²SCAN+U+rVV10 (U = 1.7 eV on Mn)", "program": "dft", "known_error": "On oxides and halides with a U in our tests, it missed measured formation enthalpies by 0.03 eV per atom and volumes by 2% on average. Its competing phases and elements may have used any of our builds. Put on one zero, their energies agreed within 0.13 meV per atom in nine of ten, but about one magnetic run in fifty ended in another state."}, "notes": ["A learned potential took the relaxation's first steps, and DFT finished it. No distortion of lower symmetry was looked for, except any that an order of spins or orbitals brings, so the crystal may be unstable against one.", "The values with spin–orbit coupling rest on a further run, with no atom moved and the spins started along c. All the others leave it out. In our tests on four compounds of Pb, formation energies lay 0.12 eV per atom below measured enthalpies on average without the coupling, and 0.03 below with it.", "The hull is built from a list of measured and predicted phases of these elements, in the same method. Most of those were relaxed by a learned potential and then loosely by DFT, which in a few left the potential's cell as it was.", "The energies of the metals with a U, and of O₂, F₂ and Cl₂, each have a shift that is fitted to measured formation enthalpies.", "Our list of phases has no other structure of this formula, so none was compared.", "Its gap is called direct or indirect in the zone of the magnetic cell, which is twice as large as the crystal's primitive cell and folds its bands.", "In our tests on five chlorides and bromides, the gap in r²SCAN with a U was up to 1.5 eV too narrow.", "With spin–orbit coupling a gap in r²SCAN+U+rVV10 is usually too narrow, so it needn't be nearer the real one than the gap without.", "r²SCAN+U+rVV10 can choose the wrong magnetic order, or give one to a crystal that really has none."], "caution": "Some of these results are doubtful; see the notes after them.", "values": {"formation_energy_eV_per_atom": -1.227, "energy_above_hull_meV_per_atom": 38, "band_gap_eV": 2.74, "gap_is_direct": false, "least_direct_gap_eV": 2.86, "density_g_per_cm3": 4.71, "volume_Å3_per_atom": 26.48, "magnetic_order": "antiferromagnetic", "kind_of_order_is_decided_in_this_method": true, "net_moment_μB_per_formula_unit": 0.0, "formation_energy_with_spin_orbit_eV_per_atom": -1.187, "band_gap_with_spin_orbit_eV": 2.6, "dimensions_of_bonding": 3, "is_polar": false, "nearest_neighbours_Å": {"Mn–Cl": 2.54, "Hg–Cl": 2.67, "Pb–Cl": 2.89}, "neighbours": {"Pb": "6 Cl at 2.89 Å [PbCl₆ octahedron]", "Hg": "6 Cl at 2.67 Å [HgCl₆ octahedron, angles 82 to 94°]", "Mn": "6 Cl at 2.54 Å [MnCl₆ octahedron, angles 87 to 94°]", "Cl": "1 Mn at 2.54 Å, 1 Hg at 2.67 Å and 1 Pb at 2.89 Å"}, "shortest_distances_of_other_pairs_Å": {"Hg–Mn": 3.86}, "lowest_mixture_of_other_formulas": [{"formula": "HgCl2", "space_group": "Pnma", "share_of_atoms": 0.333, "formation_energy_eV_per_atom": -0.77, "structure_is_from": "the Materials Project"}, {"formula": "MnCl2", "space_group": "R-3m", "share_of_atoms": 0.333, "formation_energy_eV_per_atom": -1.635, "structure_is_from": "the Materials Project"}, {"formula": "PbCl2", "space_group": "Pnma", "share_of_atoms": 0.333, "formation_energy_eV_per_atom": -1.389, "structure_is_from": "the Materials Project"}], "energy_above_that_mixture_meV_per_atom": 38}, "structure": {"cell": {"a": 6.685, "c": 12.315}, "sites": [["Pb", "2b", 0, 0, 0], ["Hg", "2c", "1/3", "2/3", 0.25], ["Mn", "2d", "2/3", "1/3", 0.25], ["Cl", "12i", 0.015, 0.3664, 0.6309]], "relaxed_in": "r²SCAN+U+rVV10 (U = 1.7 eV on Mn)", "before_relaxation": {"source": "a calculated one from the Alexandria database", "space_group": "P-31c", "cell": {"a": 6.768, "c": 12.532}, "sites": [["Pb", "2b", 0, 0, 0], ["Hg", "2c", "1/3", "2/3", 0.25], ["Mn", "2d", "2/3", "1/3", 0.25], ["Cl", "12i", 0.0196, 0.3671, 0.6332]]}}, "notes_on_the_results": {"notes": ["The lowest orders that were compared lie within 1 meV per magnetic atom of each other, so in this method the crystal would order only below about 10 K, if at all, unless other pairs of spins couple more strongly.", "Through its 6 Cl, Pb shares corners with 6 Hg and 6 Mn. Through its 6 Cl, Hg shares edges with 3 Mn, and corners with 6 Pb. Through its 6 Cl, Mn shares edges with 3 Hg, and corners with 6 Pb.", "The formation energy is relative to fcc Pb, solid Hg, Mn's fitted energy and Cl₂'s fitted energy.", "Occupations of the d shells' natural orbitals, out of 1 for each spin, with U = 1.7 eV on Mn: Mn, majority 1.00 × 3, 0.99 × 2 and minority 0.09 × 2, 0.02 × 3.", "Its band edges weren't searched for again with spin–orbit coupling, so its gap with that may be too wide."]}, "run_times": {"relaxation_and_ground_state": ["The learned potential PET-OMat, first guess at the structure, which DFT may not use (18 atoms): 7 s on 4 vCPUs (Intel Xeon).", "r²SCAN+U+rVV10 single point, 4 runs (18 atoms, spin-polarised): from 11 s (18 k-points, light settings) to 40 s (32 k-points) on 4 vCPUs, summing to 83 s.", "r²SCAN+U+rVV10 single point, 6 runs (spin-polarised): from 8 s (36 atoms, 9 k-points, light settings) to 49 s (36 atoms, 54 k-points) on 16 vCPUs, summing to 2.2 min.", "r²SCAN+U+rVV10 relaxation (18 atoms, 32 k-points, spin-polarised, 6 steps): 24 s on 16 vCPUs (Intel Xeon).", "r²SCAN+U+rVV10 single point with band energies, 5 runs (36 atoms, spin-polarised): from 60 s (54 k-points, bands at 10 k-points) to 5.8 min (54 k-points, bands at 78 k-points) on 16 vCPUs (Intel Xeon), summing to 13 min.", "r²SCAN+U+rVV10+SOC single point with band energies (36 atoms, 12 k-points, bands at 15 k-points): 2.5 min on 16 vCPUs (Intel Xeon).", "Together these used 5.0 vCPU-hours."]}}